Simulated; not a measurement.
{"formula": "NaNpO2(AsO4)", "space_group": "P-1", "property": "band gap", "method": {"name": "HSE06, without phonons or spin–orbit coupling", "program": "dft", "known_error": "We have no test on such magnets, and in our tests on four magnetic dioxides of actinides HSE06 missed the measured gap by 0.3 eV on average."}, "notes": ["Spin–orbit coupling, which is left out, splits a partly filled f shell, and may change this gap markedly.", "Coordinates of k are in the reciprocal axes of the conventional cell.", "The remaining notes are on the crystal's structure and ground state.", "A partly filled 5f shell has several states in r²SCAN, and a calculation can end in one that is up to 0.1 eV per atom above the lowest, with another gap and another ranking of the magnetic orders.", "The ground state's moments on neptunium are the spins alone, without the orbital moments that spin–orbit coupling brings. The real moments on neptunium, and their order, may be quite different, or they may vanish.", "r²SCAN puts the filled 5f levels of neptunium too high and the empty ones too low, so the real gap may be much wider than r²SCAN's, as it was by 1.5 to 2 eV in our tests of three dioxides.", "r²SCAN can choose the wrong magnetic order, or give one to a crystal that really has none."], "caution": "The crystal's structure or ground state is in some doubt; see the notes after the results.", "structure": {"cell": {"a": 5.378, "b": 5.721, "c": 9.569, "alpha": 92.74, "beta": 98.39, "gamma": 103.22}, "sites": [["Na", "2i", 0.0777, 0.4769, 0.7927], ["Np", "1a", 0, 0, 0], ["Np", "1h", 0.5, 0.5, 0.5], ["As", "2i", 0.4411, 0.0253, 0.7364], ["O", "2i", 0.1914, 0.4264, 0.392], ["O", "2i", 0.1797, 0.3071, 0.0195], ["O", "2i", 0.2573, 0.8978, 0.8549], ["O", "2i", 0.2448, 0.8881, 0.1859], ["O", "2i", 0.3436, 0.2664, 0.6761], ["O", "2i", 0.3942, 0.8083, 0.6042]], "relaxed_in": "r²SCAN", "starting_structure": "a guess, made by putting other elements into another crystal's structure, and relaxing or resizing it with learned potentials"}, "values": {"band_gap_eV": 3.72, "gap_type": "direct", "valence_top_at": "zone-boundary point k = (0, 0.5, −0.5)", "conduction_bottom_at": "zone-boundary point k = (0, 0.5, −0.5)", "least_direct_gap_eV": 3.72, "band_gap_with_spin_orbit_eV": null, "sizes_of_the_largest_moments_within_atomic_spheres_μB": {"Np": 0.82}}, "ground_state": {"method": "r²SCAN", "program": "dft", "energy_above_hull_meV_per_atom": 0, "band_gap_eV": 1.27, "band_gap_with_spin_orbit_eV": 1.03, "magnetic_order": "ferromagnetic", "kind_of_order_is_decided_in_this_method": false}, "notes_on_the_results": {"notes": ["Both edges belong to the majority spin.", "HSE06 with spin–orbit coupling isn't set up here for magnets. The change that the coupling makes in r²SCAN would leave a gap of 3.48 eV, but what it does to this partly filled shell there needn't hold in HSE06.", "The remaining notes are on the crystal's structure and ground state.", "The magnetic order is undecided, since the lowest states are too close to rank with confidence.", "The gap depends on the order: in r²SCAN and on the same k-points, another state, with opposed spins and no net moment, has a gap that is 0.10 eV wider."]}, "run_times": {"this_property": ["HSE06 single point with band energies, 2 runs (18 atoms, 24 k-points, bands at 5 k-points, spin-polarised): 7.6 to 8.8 min each on 16 vCPUs (Intel Xeon).", "PBEsol+U single point, 2 runs (18 atoms, 12 k-points, spin-polarised): 23 to 72 s each on 4 vCPUs (Intel Xeon).", "PBEsol+U single point (18 atoms, 12 k-points, spin-polarised): 25 s on 16 vCPUs (Intel Xeon).", "PBEsol+U search for the lowest filling of the orbitals (18 atoms, 12 k-points, spin-polarised, light settings): 3.8 min on 4 vCPUs (Intel Xeon).", "Together these used 4.8 vCPU-hours."]}}